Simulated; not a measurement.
{"material": "amorphous Si₅₀K₂₈Zn₂₂ oxide", "family": "silicate glasses and oxynitrides", "design": {"base": "Si", "second": "K", "second_percent": 28, "third": "Zn", "third_percent": 22, "fourth": null, "fourth_percent": 0, "nitrogen": 0}, "nominal_atomic_percent": {"K": 11.86, "O": 57.63, "Si": 21.19, "Zn": 9.32}, "method": "One cell of this glass, which learned potentials quenched from the melt and DFT then relaxed. One cell's values scatter about the glass's. Springs kept the hot anions from pairing. So fast a quench leaves more disorder than a real glass has, and the composition may really crystallise or unmix. VASP then calculated the cells in r²SCAN+rVV10 at one k-point, without spin. A cell counts as relaxed if no force is over 0.15 eV/Å. A learned potential proposes how the ions follow a strain or a field, and directions in which it slides are pinned. That can leave one cell's modulus a fifth too high. The moduli are Voigt's averages, an upper bound. Neighbours are counted within 1.32 times the cation's usual distance to its three nearest anions, and their means are over the cations. The mean bond length averages each kind of bond's median. The formation energy is from the elements' crystals and molecules, whose runs had their own cutoff and k-meshes, with no correction. The electrons' responses are plain r²SCAN's. The spectrum is of independent electrons on a finer mesh, with the empty bands raised by HSE06's shift. Tauc's line is fitted where α is 30,000 to 200,000 per cm, and no gap is given where it ends well below the cells' lowest transitions. The index is at 633 nm, from ε∞ in a finite field, with that spectrum's dispersion.", "check_against_measurements": {"summary": "Against measurements on dense films and bulk glasses of oxides and oxynitrides, this method's mean error, and its root-mean-square error in a change, were: density 1% low and 5% (45 cases); Young's modulus 18% low and 21% (29 cases); index 1% high and 3% (34 cases); dielectric constant κ 3% low and 37% (76 cases); Tauc gap 13% low and 23% (31 cases, and 1 with no value). Over amorphous materials of all sorts, they were 1% high and 2% for 50 bond lengths, and 1% high and 13% for 53 coordination numbers. No formation energy or thermal conductivity was compared.", "properties": {"density": {"bar": "met", "least_change_taken_as_resolved": "12%"}, "Young's modulus": {"bar": "missed, with an error in a change of 21% (23% among films), against a bar of 11% and 64% for predicting no change", "least_change_taken_as_resolved": "26%"}, "refractive index": {"bar": "missed, with an error in a change of 4.1% among films, against a bar of 3.5% and 19% for predicting no change", "least_change_taken_as_resolved": "7%"}, "dielectric constant κ": {"bar": "missed, with an error in a change of 37% (45% among films), against a bar of 15% and 90% for predicting no change", "least_change_taken_as_resolved": "57%"}, "Tauc gap": {"bar": "missed, with an error in a change of 23%, against a bar of 9% and 39% for predicting no change", "least_change_taken_as_resolved": "26%"}, "mean bond length": {"bar": "missed, with an error in a change of 2.7% among films, against a bar of 2% and 22% for predicting no change", "least_change_taken_as_resolved": "4%"}, "mean coordination number": {"bar": "missed, with an error in a change of 13% (15% among films), against a bar of 10% and 69% for predicting no change", "least_change_taken_as_resolved": "17%"}}}, "atoms_in_the_cell": {"K": 12, "O": 58, "Si": 21, "Zn": 10}, "density_g_per_cm3": 2.799, "youngs_modulus_gpa": 54.307, "mean_coordination": 4.791, "mean_bond_length_angstrom": 2.145, "formation_energy_ev_per_atom": -2.572, "static_dielectric_constant": 6.236, "refractive_index": 1.543, "tauc_gap_ev": 4.341, "bulk_modulus_gpa": 41.922, "shear_modulus_gpa": 21.146, "electronic_dielectric_constant": 2.345, "hse06_gap_between_levels_at_gamma_ev": 4.506, "failures": [], "structure_from_the_learned_potential": {"cubic_cell_side_angstrom": 11.678, "positions_angstrom": {"K": [[7.841, 0.574, 5.906], [6.888, 7.251, 4.045], [4.918, 2.925, 11.153], [1.368, 5.922, 10.037], [3.831, 8.758, 1.026], [11.178, 2.922, 7.288], [4.192, 11.562, 5.218], [1.439, 1.296, 10.765], [6.26, 9.923, 9.087], [1.192, 6.829, 4.156], [1.085, 3.706, 1.687], [7.064, 11.593, 1.575]], "O": [[6.824, 1.441, 9.604], [5.211, 3.458, 4.404], [7.625, 5.072, 5.224], [11.392, 8.88, 5.866], [10.064, 11.109, 5.088], [10.84, 9.794, 9.358], [5.157, 1.191, 2.566], [6.191, 9.414, 0.038], [1.803, 1.645, 8.026], [9.684, 10.905, 2.465], [2.619, 4.059, 8.092], [1.761, 11.405, 6.237], [1.732, 10.933, 8.905], [8.048, 1.984, 3.608], [4.434, 2.126, 8.614], [11.535, 3.277, 11.02], [5.268, 5.235, 6.939], [3.544, 2.427, 6.156], [11.427, 7.754, 11.412], [8.977, 4.169, 11.371], [2.963, 2.215, 3.583], [8.023, 5.686, 8.804], [6.662, 5.28, 11.136], [8.722, 0.813, 11.451], [1.447, 8.277, 8.344], [8.23, 5.495, 1.774], [3.711, 9.442, 8.113], [8.94, 9.6, 11.48], [9.947, 3.635, 2.5], [0.466, 10.847, 3.608], [0.194, 11.047, 0.395], [10.696, 1.438, 3.577], [8.856, 11.667, 8.902], [6.777, 2.589, 7.247], [1.642, 6.872, 1.417], [2.782, 4.596, 4.87], [10.45, 4.744, 9.181], [3.035, 11.404, 2.437], [9.81, 5.778, 3.981], [5.785, 0.137, 7.432], [6.779, 3.367, 1.198], [2.875, 8.745, 5.538], [9.748, 3.399, 5.09], [10.893, 5.836, 1.521], [3.482, 6.882, 7.578], [7.846, 7.536, 10.733], [2.464, 9.187, 10.61], [3.032, 1.987, 0.965], [10.088, 7.27, 8.618], [9.816, 5.435, 6.724], [7.855, 8.324, 1.823], [5.34, 8.016, 6.678], [5.781, 6.846, 9.113], [11.264, 0.202, 7.786], [9.417, 9.908, 7.187], [8.931, 8.767, 4.698], [9.396, 2.44, 9.479], [11.245, 8.277, 2.397]], "Si": [[9.188, 4.946, 5.28], [2.338, 9.417, 9.038], [3.687, 8.406, 6.853], [7.659, 4.512, 0.569], [9.568, 5.783, 8.309], [5.959, 1.538, 8.14], [10.654, 11.487, 3.618], [3.569, 1.279, 2.287], [3.133, 2.581, 7.731], [7.083, 6.32, 9.97], [5.171, 6.649, 7.62], [1.243, 0.152, 7.652], [3.621, 3.21, 4.679], [10.145, 3.605, 10.387], [7.606, 8.77, 0.296], [9.522, 2.565, 3.658], [0.102, 7.245, 1.283], [8.425, 1.202, 9.943], [10.12, 10.839, 8.363], [9.91, 9.569, 5.64], [9.707, 5.246, 2.416]], "Zn": [[0.6, 9.489, 11.085], [3.203, 5.128, 6.632], [6.341, 3.895, 5.99], [6.331, 2.675, 2.942], [1.308, 11.084, 1.882], [9.46, 8.853, 2.742], [9.845, 8.266, 10.357], [11.378, 8.377, 7.762], [1.269, 9.929, 5.169], [9.932, 11.171, 0.485]]}}, "structure_relaxed_by_dft": {"cubic_cell_side_angstrom": 11.614, "positions_angstrom": {"K": [[8.004, 0.917, 6.005], [6.624, 7.134, 4.017], [4.962, 2.569, 11.373], [1.338, 5.727, 9.819], [4.312, 9.217, 0.942], [11.221, 2.937, 7.243], [4.244, 11.242, 5.519], [1.26, 1.221, 10.678], [6.428, 9.731, 8.54], [1.066, 6.688, 4.205], [0.758, 3.124, 1.914], [7.183, 0.022, 1.621]], "O": [[6.852, 1.519, 9.694], [5.218, 3.374, 4.454], [7.636, 5.012, 5.104], [11.152, 8.851, 5.696], [9.969, 11.117, 4.929], [10.75, 9.668, 9.075], [5.131, 1.392, 2.179], [6.359, 9.896, 11.141], [1.806, 1.582, 8.028], [9.66, 10.738, 2.358], [2.565, 3.995, 8.099], [1.734, 11.22, 6.274], [1.656, 10.881, 8.983], [7.989, 1.933, 3.508], [4.426, 2.119, 8.73], [11.521, 3.285, 11.024], [5.167, 5.248, 6.795], [3.606, 2.341, 6.243], [11.34, 7.463, 11.305], [8.931, 4.141, 11.29], [3.05, 2.0, 3.704], [8.008, 5.712, 8.721], [6.702, 5.422, 11.096], [8.857, 0.801, 11.442], [1.591, 8.406, 7.959], [8.406, 5.723, 1.656], [3.701, 9.461, 8.076], [9.087, 9.462, 11.489], [9.779, 3.803, 2.5], [0.499, 10.853, 3.499], [0.387, 10.805, 0.438], [10.608, 1.459, 3.292], [8.778, 11.586, 8.893], [6.771, 2.79, 7.421], [1.23, 7.897, 1.721], [2.728, 4.423, 4.862], [10.435, 4.707, 9.158], [3.342, 11.062, 2.788], [9.959, 5.749, 4.1], [5.892, 0.292, 7.42], [6.759, 3.629, 1.306], [2.629, 8.556, 5.491], [9.698, 3.274, 5.039], [11.375, 5.536, 1.676], [3.323, 6.741, 7.662], [7.739, 7.701, 10.467], [2.534, 8.881, 10.506], [2.57, 1.333, 1.217], [10.163, 7.191, 8.485], [9.791, 5.269, 6.71], [7.298, 8.563, 1.603], [5.023, 7.978, 6.583], [5.702, 6.802, 8.991], [11.157, 0.229, 7.706], [9.179, 9.993, 7.009], [8.623, 8.838, 4.588], [9.446, 2.39, 9.438], [10.161, 7.429, 2.228]], "Si": [[9.202, 4.851, 5.24], [2.351, 9.419, 9.023], [3.273, 8.304, 6.938], [7.709, 4.672, 0.597], [9.56, 5.725, 8.258], [5.992, 1.643, 8.234], [10.602, 11.439, 3.466], [3.593, 1.034, 2.444], [3.14, 2.525, 7.799], [7.036, 6.377, 9.842], [5.015, 6.64, 7.526], [1.201, 0.108, 7.658], [3.646, 3.076, 4.756], [10.132, 3.583, 10.36], [7.528, 8.962, 0.034], [9.436, 2.603, 3.519], [11.482, 7.155, 1.292], [8.447, 1.189, 9.954], [9.989, 10.782, 8.219], [9.691, 9.592, 5.491], [9.856, 5.526, 2.441]], "Zn": [[1.024, 9.067, 0.045], [3.123, 5.044, 6.603], [6.353, 3.93, 6.012], [6.308, 2.765, 2.941], [1.576, 11.176, 1.888], [8.932, 8.874, 2.619], [9.923, 8.246, 10.213], [11.347, 8.375, 7.576], [1.217, 9.867, 5.039], [10.089, 11.048, 0.405]]}}, "run_times": ["melt and quench on the learned potential PET-MAD-S 1.6 (with VASP's single points, to correct its pressure), 6 runs (99 to 102 atoms): 6,572 to 10,178 s each on 4 vCPUs (AMD EPYC).", "r²SCAN+rVV10 relaxation in VASP, 6 runs (99 to 102 atoms): 1,493 to 5,429 s each on 16 vCPUs (AMD EPYC, Intel Xeon).", "r²SCAN response to a field in VASP, 4 runs (99 to 102 atoms): 1,431 to 3,577 s each on 16 vCPUs (AMD EPYC, Intel Xeon).", "r²SCAN response to a field in VASP (again, by damped steps, as the Born charges had missed their sum rule) (99 atoms): 2,224 s on 16 vCPUs (Intel Xeon).", "r²SCAN+rVV10 force constants in VASP, 4 runs (99 to 102 atoms): 1,281 to 2,430 s each on 16 vCPUs (AMD EPYC, Intel Xeon).", "r²SCAN+rVV10 elastic constants in VASP, 6 runs (99 to 102 atoms): 2,686 to 4,143 s each on 16 vCPUs (AMD EPYC).", "HSE06 levels in VASP, 4 runs (99 to 102 atoms): 268 to 402 s each on 16 vCPUs (AMD EPYC, Intel Xeon).", "r²SCAN optical spectrum in VASP, 4 runs (99 to 102 atoms): 869 to 1,607 s each on 16 vCPUs (AMD EPYC)."]}